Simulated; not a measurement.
{"formula": "CsGdCl4", "space_group": "P-1", "property": "refractive index and optical absorption", "method": {"name": "r²SCAN+rVV10 by independent particles, moved to HSE06's gap, without excitons, local fields, phonons or spin–orbit coupling", "program": "dft", "known_error": "We have no test on magnets, and in our tests on 54 other crystals with direct gaps over 1.2 eV, it missed the refractive index measured below the gap by 3% on average."}, "notes": ["In a magnet one shift for all transitions is crude, and those within an ion's own shell, which colour many such crystals, are missing. r²SCAN+rVV10 misplaces the f levels of Gd, so the transitions from or to them are unreliable.", "The onsets rest on HSE06's gap, which is too narrow in such halides, and leave out excitons, which lower a real edge and so take back part of that error. In our tests on five, that gap lay from 1.5 eV under the measured edge of absorption to 0.3 above it.", "The remaining notes are on the crystal's structure and ground state.", "The gap of a halide in r²SCAN+rVV10 is typically 25 to 35% too narrow, by our tests.", "r²SCAN+rVV10 can choose the wrong magnetic order, or give one to a crystal that really has none."], "caution": "The crystal's structure or ground state is in some doubt; see the notes after the results.", "structure": {"cell": {"a": 6.461, "b": 6.852, "c": 8.365, "alpha": 90.01, "beta": 96.25, "gamma": 100.91}, "sites": [["Cs", "2i", 0.2433, 0.2786, 0.047], ["Gd", "2i", 0.1903, 0.7977, 0.4464], ["Cl", "2i", 0.0967, -0.0035, 0.7044], ["Cl", "2i", 0.1206, 0.512, 0.6825], ["Cl", "2i", 0.3062, 0.7791, 0.1504], ["Cl", "2i", 0.4124, 0.2048, 0.4322]], "relaxed_in": "r²SCAN+rVV10", "starting_structure": "a guess, made by putting other elements into another crystal's structure, and relaxing or resizing it with learned potentials"}, "values": {"refractive_index_at_long_wavelengths": 1.71, "electronic_permittivity": 2.91, "refractive_index_at_589_nm": 1.73, "refractive_index_at_589_nm_by_polarisation": {"at 28° from b": 1.71, "at 39° from a": 1.73, "nearly perpendicular to the ab plane": 1.74}, "birefringence_at_long_wavelengths": 0.03, "birefringence_at_589_nm": 0.031, "abbe_number": 52, "onset_of_direct_absorption_at_1_per_μm_eV": 5.95, "onset_above_band_gap_eV": 0.06, "onset_of_direct_absorption_at_10_per_μm_eV": 7.27, "direct_absorption_at_589_nm_per_μm": 0, "efficiency_of_an_ideal_solar_cell_0.5_μm_thick_by_direct_absorption_percent": 0.0}, "ground_state": {"method": "r²SCAN+rVV10", "program": "dft", "energy_above_hull_meV_per_atom": 13, "magnetic_order": "antiferromagnetic", "kind_of_order_is_decided_in_this_method": false}, "notes_on_the_results": {"notes": ["Every transition is moved up by 1.95 eV, which makes the least direct gap 5.91 eV, as in HSE06. The band gap in HSE06 is 5.88 eV, and without phonons nothing is absorbed between the two.", "The transition across r²SCAN+rVV10's least direct gap is weak: its Kane energy 2|p|²/m is 0.05 eV, as a mean over polarisations. That is summed over the 7 transitions within about 0.03 eV of the lowest. The first transition at that point whose mean Kane energy is 1 eV or more lies 2.14 eV higher.", "The polarisations' onsets lie close together: their spread, from where one reaches 1 per μm to where all do, is 0.05 eV.", "Up to 13 eV, the mean ε₂, smoothed by 0.1 eV, has peaks of 0.51 at 6.2 eV and 4.4 at 10.5 eV.", "The remaining notes are on the crystal's structure and ground state.", "Learned potentials relaxed some other structures of this formula and put them higher, and DFT didn't calculate them, so one may still be lower.", "The magnetic order is undecided, since the lowest states are too close to rank with confidence."]}, "run_times": {"this_property": ["HSE06 single point with band energies (24 atoms, 8 k-points, bands at 4 k-points, spin-polarised): 76 s on 32 vCPUs (Intel Xeon).", "r²SCAN+rVV10 single point with independent-particle optics (24 atoms, 60 k-points, 30-point k-mesh for the optics, 284 bands, k·p interpolation between the k-points, spin-polarised): 2.1 min on 16 vCPUs (Intel Xeon).", "r²SCAN+rVV10 single point with independent-particle optics (24 atoms, 60 k-points, 1 k-point for the optics, 109 empty bands, spin-polarised): 1.8 min on 16 vCPUs (Intel Xeon).", "Together these used 1.7 vCPU-hours."]}}